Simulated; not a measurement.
{"formula": "Ti3Fe2In", "space_group": "P4/mmm", "property": "magnetocrystalline anisotropy and orbital moments", "method": {"name": "r²SCAN with spin–orbit coupling, in the projected form, by second variation, summed by tetrahedra", "program": "dft", "known_error": "On 20 ferromagnetic metals in our tests, given their measured structures and orders, it had the measured easy direction for 16 and the anisotropy constant within a factor of two for 10, but another order can reverse its sign. r²SCAN has no unique form for spins that can tilt. On 60 random magnets with small cells, in the DFT code but with smearing, older PAW data and coarser k-meshes, the spin–orbit part in its multicollinear form, which we trust less, differed from the projected form's by a median of 21%, and had the other sign for 6. In the projected form, second variation came within 10% of self-consistent runs for 56 of the 58 of those that had both."}, "notes": ["The anisotropy is for 0 K, and includes the dipolar energy. We haven't tested the orbital moments against measurements.", "An element's sites are numbered as they come in the structure.", "The remaining notes are on the crystal's structure and ground state.", "r²SCAN puts the magnetic metals Cr, Fe and Co too low in energy beside many of their compounds, so one that has been made can seem unstable, most of all where that element is among its competing phases.", "r²SCAN can give a metal moments that are too large, or that the real one lacks, and can choose the wrong order."], "caution": "Some of these results are doubtful; see the notes after them.", "values": {"anisotropy_constant_MJ_per_m3": -0.0054, "anisotropy_energy_meV_per_magnetic_atom": -0.0016, "easy_plane_at_right_angles_to": "c", "direction_is_clear_of_the_k_point_error": false, "spin_magnetisation_T": 0.12, "orbital_moments_μB": {"spins along c": {"Ti1": -0.018, "Ti2": -0.02, "Fe": 0.033}, "spins along a": {"Ti1": -0.018, "Ti2": -0.021, "Fe": 0.036}}}, "structure": {"cell": {"a": 3.077, "c": 9.799}, "sites": [["Ti", "1a", 0, 0, 0], ["Ti", "2g", 0, 0, 0.2939], ["Fe", "2h", 0.5, 0.5, 0.1566], ["In", "1d", 0.5, 0.5, 0.5]], "relaxed_in": "r²SCAN", "starting_structure": "a guess, made by putting other elements into a known structure and scaling its cell"}, "ground_state": {"method": "r²SCAN", "program": "dft", "energy_above_hull_meV_per_atom": 26, "magnetic_order": "ferrimagnetic", "kind_of_order_is_decided_in_this_method": false}, "notes_on_the_results": {"notes": ["Spin–orbit coupling is added to the collinear state by second variation. In r²SCAN the spin moments within atomic spheres are Ti1 −0.83, Ti2 −0.64, Fe 1.98, In 0.04 μB. The magnetic atoms are taken to be those of Fe.", "The spins come out lying in the plane at right angles to c. Along c they cost 0.0016 meV per magnetic atom more, so K = −0.0054 MJ/m³, to within about 0.0108 from the k-points and how they are summed. K is too near its error, so which direction is easier isn't settled.", "In meV per magnetic atom, the energy along a less that along c is made of +0.0089 from spin–orbit coupling in second variation with smearing, −0.0063 from removing the smearing and −0.0043 from the dipolar fields between the atoms (without a sample's shape). Half the change in each element's spin–orbit energy is Ti −0.0025, Fe +0.0244, In −0.0135. That splits what two elements cause together equally between them, and would add up to the first part if second order were exact. The shares leave out what removing the smearing adds, so they are at best a rough guide to which element causes the anisotropy.", "Orbital moments are means over a site's atoms, projected on orthogonalised (Löwdin) atomic orbitals, in second variation, and positive where parallel to the atom's spin.", "The anisotropy field 2|K|/M would be 0.114 T, but no field, magnetic hardness or energy product is given as a value, since K's sign isn't settled.", "The dipolar part is summed over the spin density of the run without spin–orbit coupling. It leaves out each atom's field on itself, taking an atom to be all the points that lie nearest to it. With touching spheres as the atoms, it would be −0.0044 meV per magnetic atom, in place of −0.0043.", "In its projected form, r²SCAN sees the spin density only along the direction that is being tested, so a tilt of the spins away from that direction has no exchange field.", "The finest k-mesh has 3,456 points. The directions' energies are summed on it by tetrahedra, which have no smearing but converge more slowly with the k-mesh. The density, the spin and orbital moments and the elements' shares have a Gaussian smearing of 0.1 eV. The PAW data and the cutoff, of 561 eV, are the defaults of the DFT code.", "The remaining notes are on the crystal's structure and ground state.", "The magnetic order is undecided, since the lowest states are too close to rank with confidence."]}, "run_times": {"this_property": ["r²SCAN single point (6 atoms, 432 k-points, spin-polarised): 29 s on 4 vCPUs (Intel Xeon).", "NumPy and SciPy, dipolar sum over the spin density: 5 s on 4 vCPUs (Intel Xeon).", "r²SCAN single point with force-theorem magnetic anisotropy, continued from the converged state (6 atoms, 432 k-points, 3,456-point k-mesh for the non-self-consistent bands, spin-polarised): 3.5 min on 4 vCPUs (Intel Xeon).", "Together these used 16 vCPU-minutes."]}}